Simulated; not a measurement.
{"formula": "CoGeTe", "space_group": "Pbca", "property": "point defect", "of": {"defect": "Sb on Te's site"}, "method": {"name": "r²SCAN supercell at one k-point, searched from several starting structures in PBEsol, corrected for its size, and set against HSE06's band edges", "program": "VASP 6.6.1, with our DFT code for the band edges and the permittivity, and pydefect 0.10.1 for the correction", "known_error": "Twenty-four acceptors' levels were 0.26 eV from measured ones on average, and mostly too deep; formation energies were 0.5 eV off for Schottky and Frenkel pairs, nearly all in halides, and a like calculation of neutral oxygen vacancies was 0.8 eV off."}, "notes": ["Charges from +1 to −1 were calculated, in a supercell of 96 atoms whose images lie 12.4 Å apart. There, at one mean-value k-point, away from Γ, VASP relaxed eight defect structures with PBEsol, and then, with r²SCAN, the best at each charge that the defect held. A relaxation stops, often at its first step in the second functional, once it is predicted to gain under 4 meV more in the first or 8 meV in the second, and that gain is counted. One that runs out of steps may have up to 50 meV left. The size correction (after Kumagai and Oba) uses a static permittivity of 31 to 33 by axis, from our DFT code's perturbation theory with r²SCAN. That functional gives this crystal a direct gap of only 0.34 eV, so the permittivity is a rough one, from a coarse k-mesh that avoids the points of high symmetry.", "This method can miss carriers that trap themselves on low-spin Co in its oxides, so it may miss one on Co here, and a shallow level may in truth be deep.", "Only the nearest neighbours are listed, so longer bonds may be left out. HSE06 may make the gap of a non-magnetic compound of Co far too wide, as it does pyrite's by over 1 eV, so levels may lie nearer one edge or both than is given. The edges' error also passes into the formation energies of charged states, and of those with a shallow or localised carrier."], "caution": "The crystal's structure or ground state is in some doubt; see the notes after the results.", "structure": {"cell": {"a": 6.168, "b": 6.208, "c": 11.128}, "sites": [["Co", "8c", 0, 0.1105, 0.1108], ["Ge", "8c", 0.1631, 0.2256, 0.9315], ["Te", "8c", 0.1184, 0.0093, 0.6755]], "relaxed_in": "r²SCAN", "starting_structure": "a calculated one from the Materials Project"}, "values": {"host_band_gap_eV": 0.79, "stable_charges": [0, -1], "transition_levels": [{"charges": "0/-1", "above_valence_band_eV": 0.01, "below_conduction_band_eV": 0.79, "kind": "shallow acceptor"}], "formation_energy_with_fermi_level_at_valence_band_top_eV": {"0": 0.83, "-1": 0.84}, "formation_energy_with_fermi_level_in_mid_gap_eV": 0.44, "growth_for_these_energies": {"favours_the_defect": "most", "chemical_potentials_from_elements_at_0_K_eV": {"Sb": -0.25, "Te": -0.21}, "in_equilibrium_with": ["the phases into which the crystal would decompose, in its place", "solid CoTe₂ from the Materials Project", "solid CoSbTe (structure by analogy)"]}}, "ground_state": {"method": "r²SCAN", "program": "our DFT code", "energy_above_hull_meV_per_atom": 18, "magnetic_order": "none"}, "notes_on_the_results": {"notes": ["Aligned by the mean electrostatic potential, HSE06's valence-band top lies 0.23 eV below r²SCAN's, and its conduction-band bottom 0.33 eV above r²SCAN's, whose gap is 0.23 eV with the supercell's settings. These values leave out spin–orbit coupling, which hardly changes the ground state's gap. Unless it is said below, a deep level stays put while those edges move, so its depth changes by that edge's shift.", "The level (0/−1) is shallow: no deeper state of its hole was found by a search that began in PBEsol, and a hydrogen-like model with a calculated band mass of 0.58 free-electron masses binds it by under 0.01 eV.", "At a charge of −1, it has 3 Co at 2.58 to 2.61 Å and 2 Ge at 2.70 to 3.13 Å, where Te had 3 Co at 2.57 to 2.60 Å and 2 Ge at 2.75 to 3.16 Å.", "These energies put the crystal 18 meV per atom above its competing phases of other formulas, which is within the functional's error, so it is taken as level with them, which narrows the chemical potentials' range or fixes them.", "The remaining notes are on the crystal's structure and ground state.", "The ground state's band edges weren't searched for again with spin–orbit coupling, so its gap with that may be too wide.", "In r²SCAN, a gap as narrow as this crystal's is often half the real one, or less."]}, "run_times": {"this_property": ["Our DFT code, r²SCAN single point (24 atoms, 24 k-points): 14 s on 4 vCPUs (AMD EPYC).", "Our DFT code, HSE06 single point with band energies, 3 runs (24 atoms, 54 k-points): from 6.4 min (bands at 4 k-points) to 9.2 min (bands at 10 k-points) on 32 vCPUs (AMD EPYC), summing to 24 min.", "Our DFT code, HSE06 single point (24 atoms, 54 k-points): 3.9 min on 32 vCPUs (AMD EPYC).", "Our DFT code, r²SCAN single point with band energies (24 atoms, 75 k-points, bands at 4 k-points): 10 s on 16 vCPUs (AMD EPYC).", "Our DFT code, r²SCAN DFPT permittivity and Born charges with their ground state (24 atoms, 18 k-points): 14 min on 16 vCPUs (AMD EPYC).", "Our DFT code, r²SCAN DFPT Γ-point phonons with their ground state (24 atoms, 18 k-points): 1.7 h on 16 vCPUs (AMD EPYC).", "pydefect, finite-size charge corrections, 7 runs: 2 to 3 s each on 4 vCPUs, summing to 20 s.", "Its runs, timed or not, include those on the perfect crystal, and any on an element, but not those behind its hull of competing phases."]}}